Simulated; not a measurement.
{"formula": "Cs2Cu2NpTe4", "space_group": "C2/m", "property": "effective masses", "method": {"name": "r²SCAN+rVV10 without spin–orbit coupling or phonons, as the bare bands' conductivity masses, averaged over each edge's carriers at 300 K", "program": "The DFT code and BoltzTraP2 26.3.1", "known_error": "We have no test on magnets or on f bands, whose masses depend strongly on the functional."}, "notes": ["A carrier's mass is the harmonic mean over directions.", "The distance to the next band is the least at one k-point, among the states within 0.1 eV of the edge.", "The masses are averaged over magnetic domains.", "The moments are held in their order, which a real crystal may have lost at 300 K. Another order, even of nearly the same energy, can halve or double a heavy mass.", "Values are capped at 50 mₑ. A heavier mass is only rough, and the interpolation's noise can make it far too light.", "The magnetic cell is 4 times as large as the crystal's primitive cell. That folds the bands, so the next band can be the same one, brought from another wavevector.", "In reality an actinide's 5f bands are much changed by spin–orbit coupling and by correlation, which are left out, so the figures for any edge that is made of them are only a rough guide.", "The remaining notes are on the crystal's structure and ground state.", "A partly filled 5f shell has several states in r²SCAN, and a calculation can end in one that is up to 0.1 eV per atom above the lowest, with another gap and another ranking of the magnetic orders.", "The ground state's moments on neptunium are the spins alone, without the orbital moments that spin–orbit coupling brings. The real moments on neptunium, and their order, may be quite different, or they may vanish.", "r²SCAN+rVV10 can choose the wrong magnetic order, or give one to a crystal that really has none."], "caution": "Some of these results are doubtful; see the notes after them.", "values": {"electron_mass_mₑ": 3.0, "electron_masses_by_direction_mₑ": {"at 3° from a": 1.4, "along b": 5.5, "at 3° from the normal to the ab plane": 10}, "electron_density_of_states_mass_mₑ": 3.0, "effective_density_of_conduction_states_at_300_K_per_cm3": 1.3e+20, "distance_to_the_next_conduction_band_of_its_spin_eV": 0.05, "hole_mass_mₑ": 1.0, "hole_masses_by_direction_mₑ": {"along b": 0.36, "along a": 7.0, "normal to the ab plane": "over 50"}, "hole_density_of_states_mass_mₑ": 3.2, "effective_density_of_valence_states_at_300_K_per_cm3": 1.4e+20, "distance_to_the_next_valence_band_of_its_spin_eV": 0.0}, "structure": {"cell": {"a": 15.966, "b": 4.395, "c": 8.886, "beta": 108.2}, "sites": [["Cs", "4i", 0.1378, 0, 0.5578], ["Cu", "4i", 0.3218, 0, 0.0144], ["Np", "2a", 0, 0, 0], ["Te", "4i", 0.1979, 0, 0.1594], ["Te", "4i", 0.4778, 0, 0.2271]], "relaxed_in": "r²SCAN+rVV10", "starting_structure": "a calculated one from the Alexandria database"}, "ground_state": {"method": "r²SCAN+rVV10", "program": "dft", "energy_above_hull_meV_per_atom": 0, "magnetic_order": "antiferromagnetic"}, "notes_on_the_results": {"notes": ["Holes: 0.36 mₑ along b, 7.04 along a and 110 normal to the ab plane, with a harmonic mean of 1.03. Their density-of-states mass, with all bands and valleys, is 3.18 mₑ. At the edge's own wavevector, the next band of its spin lies 0.09 eV lower. Among the states within 0.1 eV of the edge, that vertical distance falls to zero.", "The gap of these bands, 0.26 eV, is well under HSE06's, 0.63, so their edges may be other states than the real ones, or have other shapes.", "The remaining notes are on the crystal's structure and ground state.", "The ground state's band edges weren't searched for again with spin–orbit coupling, so its gap with that may be too wide.", "In r²SCAN+rVV10, a gap as narrow as this crystal's is often half the real one, or less."]}, "run_times": {"this_property": ["r²SCAN+rVV10 single point with band energies, 9 runs (36 atoms, 48 k-points, spin-polarised): from 11 min (bands at 132 k-points) to 27 min (bands at 160 k-points) on 16 vCPUs, summing to 2.8 h.", "BoltzTraP2, band interpolation and Boltzmann transport (36 atoms, 20 bands, 508 irreducible k-points): 4 s on 4 vCPUs (AMD EPYC).", "Together these used 45 vCPU-hours."]}}